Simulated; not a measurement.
{"formula": "Sr2IrZn", "space_group": "Amm2", "property": "optical response and colour of a metal", "method": {"name": "r²SCAN", "program": "dft", "known_error": "In our tests on 21 metals, its reflectance near 633 nm missed the measured one by 4 percentage points in the median, but by 19 to 28 in copper, TiN and AuAl₂, and in an earlier test by 38 in VN."}, "notes": ["The spectrum is that of independent particles, without local fields or spin–orbit coupling. The free electrons' damping isn't calculated, but taken as 0.1 eV. The transitions between bands are smeared by 0.1 eV, and their lifetimes, which would smooth peaks and dips, are left out.", "A reflectance is a flat surface's at normal incidence, and the colour is that of its mirror reflection in daylight. They and ε are means over polarisations. The film is free-standing and has that mean ε, and the sunlight is AM1.5G. The sphere is far smaller than the wavelength, and a value for a range is a mean over photon energy. The dip is the lowest clear local minimum from 390 to 750 nm, and its place is only rough.", "The lowest plasmon is taken as the first energy at which ε₁ rises through zero with an ε₂ under 2, or under 5 if that zero is sharp. The strongest peak of energy loss can lie far higher."], "caution": "The crystal's structure or ground state is in some doubt; see the notes after the results.", "structure": {"cell": {"a": 4.397, "b": 4.55, "c": 11.13}, "sites": [["Sr", "2a", 0, 0, 0], ["Sr", "2b", 0.5, 0, 0.2827], ["Ir", "2a", 0, 0, 0.6934], ["Zn", "2b", 0.5, 0, 0.5902]], "relaxed_in": "r²SCAN", "starting_structure": "a calculated one from the Alexandria database"}, "values": {"unscreened_plasma_energy_of_free_electrons_eV": 3.4, "least_unscreened_plasma_energy_over_polarisations_eV": 2.42, "polarisation_of_plasmon_and_onset": "along a", "lowest_plasmon_eV": 6.59, "interband_onset_eV": null, "reflectance_percent": {"450 nm": 45, "550 nm": 47, "633 nm": 50, "650 nm": 50}, "permittivity_at_633_nm": {"ε1": -2.0, "ε2": 14}, "dip_in_reflectance": {"wavelength_nm": 410, "reflectance_percent": 43}, "interband_ε2": {"0.5 eV": 17, "0.75 eV": 21, "1 eV": 28, "1.25 eV": 18, "1.5 eV": 16, "2 eV": 13, "3 eV": 9.0, "5 eV": 3.0}, "plasmonic_quality_−ε1/ε2_at_633_nm": 0.14, "colour_CIELAB": {"L*": 75, "a*": -1, "b*": 3, "C*": 3}, "sunlight_absorbed_by_an_opaque_piece_percent": 50, "daylight_through_a_10_nm_film_percent": 36, "width_of_hyperbolic_range_eV": 0.0, "absorption_of_a_small_sphere_in_water_um2_per_um3": {"400 to 700 nm": 20, "700 to 1350 nm": 7.1}, "mean_interband_ε2_from_800_to_2500_nm": 20}, "ground_state": {"method": "r²SCAN", "program": "dft", "energy_above_hull_meV_per_atom": 51, "magnetic_order": "none"}, "notes_on_the_results": {"notes": ["The free electrons' plasma energy is 3.40 eV (4.3 along a, 3.1 along b and 2.4 along c). The plasmon is given for light polarised along a, where the crystal conducts best. That polarisation's ε₁ first rises through zero at 0.72 eV, but with an ε₂ of 35 that is too damped to count as a plasmon. The lowest zero that is sharp, or has little loss, is the plasmon at 6.59 eV. By axis, the lowest plasmons are: 6.59 eV (a zero at 0.72 eV is too damped) along a, none under 8 eV (a zero at 0.99 eV is too damped) along b and 7.25 eV (a zero at 0.46 eV is too damped) along c.", "Up to 8 eV, the mean ε₂ of the transitions between bands has a local peak of 30 at 0.9 eV. For light polarised along a, the ε₂ of the transitions between bands is already over 1 at 0.3 eV, the lowest energy that is looked at, so no onset is given. A clear window, in which it stays under 1 just above the plasmon, is looked for only where the plasmon lies under 5 eV.", "At 633 nm, by axis, ε is −12 + 18i along a, 2.0 + 14i along b and 4.2 + 9.7i along c. Depending on the polarisation, it reflects 68% along a, 45% along b and 36% along c, a contrast of 32 points.", "Between 0.5 and 5 eV, a small sphere of it in water absorbs with its most prominent peak at 4.64 eV, where its cross-section for each volume is 130 μm² per μm³ and ε is −2.9 + 1.9i for the polarisation that absorbs most. The sphere's plasmon needs ε₁ near −3.5 and a small ε₂.", "From 0.47 eV to 3.49 eV, ε₁ is negative for one polarisation and positive for another, and that is the widest of several such stretches. But to count as hyperbolic it has to be larger in size than ε₂ in both, and no such range is 0.05 eV wide. Within that stretch it comes nearest at 0.56 eV, where ε is −35 + 35i along a, −16 + 17i along b and 9.5 + 9.6i along c.", "The remaining notes are on the crystal's structure and ground state.", "The crystal lies 51 meV per atom above another structure of this formula, one from OQMD in space group R3m."]}, "run_times": {"this_property": ["r²SCAN single point with independent-particle optics (4 atoms, 576 k-points, 288-point k-mesh for the optics, 71 bands, k·p interpolation between the k-points): 39 s on 4 vCPUs (AMD EPYC)."]}}